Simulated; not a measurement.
{"property": "XPS core-level shifts at a defect", "host": "monoclinic HfO₂", "formula": "HfO2", "space_group": "P2_1/c", "defect": "an interstitial B", "symbol": "B_i(+3)", "charge": 3, "series": ["Core-level shifts of B in monoclinic HfO₂", "Core-level shifts of the host's atoms around an interstitial guest in monoclinic HfO₂"], "method": "Every value is calculated by DFT, and not measured, in the plane-wave PAW program VASP 6.6.1. The cell has 144 sites, on a lattice from r²SCAN in our DFT code, with one mean-value k-point, a cutoff of 410 eV and the PAW files B_GW, Hf_sv_GW and O. The start is the lowest state of this charge in an earlier search of many sites, shapes and spins, in r²SCAN and HSE06. Its relaxation is in the meta-GGA r²SCAN, as a closed shell. That state's bonds, charges and core levels are used to choose at most three atoms, within 5.5 Å of the defect. On that structure, r²SCAN, the screened hybrid HSE06 and the GGA PBEsol give each one's binding energy as the difference of two total energies (ΔSCF), without and with a whole core hole. Its electron leaves the cell, the valence electrons relax, and the atoms and the other core electrons are held. The hole has no spin, and there is no spin–orbit coupling. Such an energy holds a constant of the PAW file, so only its shift is given, from a reference in the same supercell. Our own code aligns each cell with the perfect one by its far atoms' core levels, and takes out the potential of a charged defect's images, as Kumagai and Oba's point charges (Phys. Rev. B 89, 195205) in the crystal's calculated static permittivity. Bader charges are from critic2, with the smooth valence density summed in the whole density's basins, so they can differ from all-electron ones. The warm-ups start from neutral atoms' density, which in a charged cell draws a harmless warning from VASP's mixer (BRMIX).", "definitions": "A positive shift is to a higher binding energy. It's that between two peaks of one sample, with one Fermi level, in the limit of few defects. A defect that moves the Fermi level also moves all the peaks together, which isn't counted. A charged defect's own potential is counted, with no screening by free carriers or by a nearby defect of the other sign. The initial-state part is from the Kohn–Sham core level in the ground state, and the screening part is the rest, which is negative where the electrons screen the hole better than at the reference. The final state is the one that an SCF with a closed shell reached, and there are no satellites, widths or intensities. Few atoms lie beside a dilute defect, so a shift doesn't show that its peak could be seen. A small v is a vacancy.", "lab_check": "This method missed its lab check, whose mark was a mean miss of 25%. On 36 shifts of a host's atom with one or two known bonds changed, r²SCAN's mean miss was 0.63 eV, or 56% of the measured shifts' mean size (59% in HSE06 and 52% in PBEsol). Of the 34 that were measured at 0.3 eV or more, it gave 33 the right sign and 1 almost no shift, but it gave the smaller shift of Si–H in silicon the wrong sign. All are lines of O, C, Si, Ge or As, so no metal's line was checked, and none was measured at a lone defect in a bulk crystal. They are of the same bond at a surface, at an interface or in a film, where its strain, screening and charge differ. Our shift was too large in 13 of the 14 where our defect was charged (mostly O–H), and too small in 15 of the 22 where it was neutral. On 6 shifts between two forms of a guest, mostly in heavily doped or implanted samples, r²SCAN's mean miss was 2.55 eV (89%), with every sign right. Most of that miss is from two shifts in SiO₂ between forms of opposite charge, which it made about 2.5 times too large.", "known_error": "In our tests in r²SCAN, a cell about twice as large moved 35 shifts at 16 charged defects by a mean 0.02 eV (1.5% of their mean size) and at most 0.08, and 12 shifts at 6 neutral ones by a mean 0.04 eV (6%) and at most 0.15, at a deep defect in silicon. A cutoff of 600 eV with harder PAW files for the light elements moved 20 shifts by a mean 0.01 eV (0.7%). Like atoms' core levels in the perfect cells differ by up to 0.04 eV, and mostly by under 0.01, so a shift of under 0.1 eV means little. Searching 47 defects again, with three times the random moves, found a state that was over 0.1 eV lower at 5 of their 154 stable charges (3%), all in oxides.", "notes": ["In our test on one pair of gas molecules, the frozen core of this PAW file for B made the B 1s shift 7% larger than all-electron ΔSCF's in PySCF.", "In our tests on a few gas molecules, this PAW file for Hf, with its frozen core, made Hf 4f shifts from the HfO₂ molecule's line about 0.3 eV (19%) larger than all-electron ΔSCF's in PySCF."], "lines": [{"line": "B 1s", "atom": "B1", "which": "the defect's own B", "neighbours_in_r²SCAN": "4 O at 1.43 to 1.52 Å and 3 Hf at 2.36 to 2.56 Å", "Bader_charge_in_r²SCAN_e": 2.34, "against": "the line of B_Hf(-1) in the same crystal", "shift_eV": {"r²SCAN": 1.31, "HSE06": 1.33, "PBEsol": 1.34}, "agreement_between_methods": "The three methods agree on the sign. They span 0.03 eV, or 2% of their mean size.", "parts_in_r²SCAN_eV": {"initial_state": 1.51, "screening": -0.2}, "alignment_and_images_included_in_r²SCAN_eV": 0.91, "reference_sites_in_r²SCAN": [{"neighbours": "3 O at 1.36 to 1.40 Å and 1 Hf at 2.55 Å", "Bader_charge_e": 2.35}]}, {"line": "Hf 4f", "atom": "Hf6", "which": "the Hf whose bonds the defect changes most, or one of several such, which is on or near a site of its own, 2.4 Å from the nearest part of the defect", "neighbours_in_r²SCAN": "7 O at 2.02 to 2.28 Å and 1 B at 2.36 Å", "Bader_charge_in_r²SCAN_e": 2.61, "against": "the line of Hf in the perfect crystal", "shift_eV": {"r²SCAN": 0.97, "HSE06": 1.0, "PBEsol": 0.92}, "agreement_between_methods": "The three methods agree on the sign. They span 0.08 eV, or 8% of their mean size.", "parts_in_r²SCAN_eV": {"initial_state": 0.97, "screening": 0.0}, "alignment_and_images_included_in_r²SCAN_eV": 0.59, "reference_sites_in_r²SCAN": [{"neighbours": "7 O at 2.04 to 2.25 Å", "Bader_charge_e": 2.65}]}, {"line": "O 1s", "atom": "O2", "which": "the O whose bonds the defect changes most, or one of several such, which is on or near a site of its own, 1.4 Å from the nearest part of the defect", "neighbours_in_r²SCAN": "1 B at 1.43 Å and 3 Hf at 2.18 to 2.32 Å", "Bader_charge_in_r²SCAN_e": -1.49, "against": "the line of O on the same kind of site in the perfect crystal", "shift_eV": {"r²SCAN": 2.26, "HSE06": 2.29, "PBEsol": 2.15}, "shift_from_the_mean_line_of_all_its_sites_eV": {"r²SCAN": 2.01, "HSE06": 2.03, "PBEsol": 1.91}, "agreement_between_methods": "The three methods agree on the sign. They span 0.14 eV, or 6% of their mean size.", "parts_in_r²SCAN_eV": {"initial_state": 1.79, "screening": 0.47}, "alignment_and_images_included_in_r²SCAN_eV": 0.59, "reference_sites_in_r²SCAN": [{"share": 0.5, "neighbours": "4 Hf at 2.14 to 2.25 Å", "Bader_charge_e": -1.35, "shift_from_the_mean_eV": 0.24}, {"is_this_atom's": true, "share": 0.5, "neighbours": "3 Hf at 2.04 to 2.14 Å", "Bader_charge_e": -1.29, "shift_from_the_mean_eV": -0.24}]}], "structure_in_r²SCAN": {"shape": "One B lies between the sites, with 4 O at 1.43 to 1.52 Å and 3 Hf at 2.36 to 2.56 Å.", "largest_force_eV_per_Å": 0.02, "triplet_above_the_closed_shell_at_this_structure_and_k_point_eV": 4.73, "nearest_and_most_shifted_atoms": {"columns": "atom, x, y and z (Å from the defect's middle), Bader charge (e), and initial-state shift (eV; B 1s, Hf 4f and O 1s) from its own site in the perfect crystal, or for one of the defect's own atoms from its reference", "rows": ["B1 0.000 0.000 0.000 +2.34 +1.51", "O2 0.595 -0.739 1.064 -1.49 +1.79", "O3 -1.352 -0.371 -0.393 -1.50 +1.69", "O4 0.116 1.467 0.237 -1.46 +1.70", "O5 0.926 -0.097 -1.206 -1.44 +1.55", "Hf6 2.181 0.778 0.479 +2.61 +0.97", "Hf7 -0.683 1.222 -1.953 +2.59 +0.74", "Hf8 -1.120 -2.089 0.970 +2.62 +0.63", "O9 -2.105 -0.419 2.094 -1.35 +0.50", "O10 -2.074 2.230 -0.795 -1.33 +0.81", "Hf11 -3.249 0.666 0.489 +2.65 +0.63", "O12 -1.273 -0.344 -3.158 -1.35 +0.70", "O13 0.153 -3.423 0.164 -1.28 +0.61", "O14 3.447 -0.449 -0.576 -1.34 +0.86", "Hf15 2.317 -1.521 -2.181 +2.68 +0.80", "Hf16 -1.027 3.279 0.891 +2.67 +0.82", "O17 0.624 2.591 -2.462 -1.28 +0.87", "O18 2.994 -0.358 2.050 -1.34 +0.88"]}, "references": {"B_Hf(-1)": "One B lies between the sites, with 3 O at 1.36 to 1.40 Å and 1 Hf at 2.55 Å. A 7-fold site of Hf is empty, 1.27 Å from the B."}, "primitive_cell_Å": ["5.1136 0.0000 -0.0068", "0.0000 5.1816 0.0000", "-0.8647 0.0000 5.2237"], "supercell_matrix": [[-1, 2, -1], [1, 2, 1], [2, -1, -1]], "nearest_image_Å": 12.4}, "run_times": ["r²SCAN relaxation in VASP, with core levels and a triplet's single point, 2 runs (144 to 145 atoms): 1,172 to 1,191 s each on 16 vCPUs (AMD EPYC).", "r²SCAN relaxation of the perfect cell in VASP, with core levels and Bader charges (144 atoms): 341 s on 16 vCPUs (AMD EPYC).", "r²SCAN single point in VASP, and its Bader charges in critic2, 3 runs (144 to 145 atoms): 178 to 444 s each on 16 vCPUs (AMD EPYC, Intel Xeon).", "r²SCAN single points without a core hole and with each, in VASP, from a semilocal warm-up, 4 runs (144 to 145 atoms): 487 to 891 s each on 16 vCPUs (AMD EPYC, Intel Xeon).", "HSE06 single point without a core hole, in VASP, from a semilocal warm-up, 3 runs (144 to 145 atoms): 1,096 to 2,255 s each on 16 vCPUs (AMD EPYC, Intel Xeon).", "HSE06 single point with a core hole, in VASP, from a semilocal warm-up, 7 runs (144 to 145 atoms): 1,254 to 2,258 s each on 16 vCPUs (AMD EPYC, Intel Xeon).", "PBEsol single points without a core hole and with each, in VASP, from a semilocal warm-up, 4 runs (144 to 145 atoms): 166 to 549 s each on 16 vCPUs (AMD EPYC, Intel Xeon).", "PBEsol single point without a core hole, in VASP, from a semilocal warm-up (144 atoms): 222 s on 16 vCPUs (AMD EPYC)."]}